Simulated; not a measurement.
{"property": "core-level binding energies and their shifts (XPS)", "surface": "bare Ru(0001)", "species": "TiI4 (titanium tetraiodide), adsorbed whole. Its Ti is bonded to 1 Ru of the surface; 2 of its I are each bonded to 1 Ru of the surface; 2 of its I are each bonded to 3 Ru of the surface.", "series": ["Core levels after adsorption of compounds of Ti on bare Ru(0001), changing the ligands", "Core levels after adsorption of the compounds MI4 on bare Ru(0001), changing the central atom M", "Core levels after adsorption of TiI4 on the close-packed faces of bare metals, changing the metal", "Core levels after adsorption of TiI4 on the metals, nitrides and oxides that meet in selective deposition, changing the surface", "Core levels after adsorption of TiI4 on Ru(0001), changing how the surface is ended"], "slab": "The slab was cut from the bulk crystal, with 4 atomic layers. The lowest 2 are held at the bulk's places. Here its cell has 64 Ru, Ti and 4 I in all, on 1.01 nm², which makes 0.99 of the added species per nm².", "definition": "A binding energy is the energy that takes one electron out of that atom's core shell, with the other electrons relaxed and the nuclei held, as in the main line of an X-ray photoelectron spectrum (XPS). It counts from the Fermi level. For a shift from a gas, the clean face's work function is added. A shift is this line less the other, so that a positive one is a higher binding energy. Its initial-state part is the change in the depth of the shell's Kohn–Sham level without a hole, and its final-state part is the rest, which is negative where the hole is better screened. Satellites, multiplets and vibrations are left out.", "method": "Plane-wave PAW DFT in VASP 6.6.1, in r²SCAN, RPBE and PBEsol, all on that one structure, with a cutoff of 450 eV, real-space projectors, Gaussian smearing of 0.15 eV, a shifted 3×3 mesh, and the Coulomb kernel cut off across the vacuum. The PAW files are Ru, Ti_sv and I. Each energy is the difference of two self-consistent total energies, with and without the hole (ΔSCF). The hole is spherical and has no spin, and the rest of the core is frozen. The runs have no spin. The electron goes to the Fermi level. Our own classical correction, for a charge and its mirror image with the calculated dipole, takes out the repulsion of the hole's periodic images. Charges are Bader's, from critic2, and count the hole's own. They're only a rough guide to a shift, since a hole makes its atom's basin swell, and the border between two atoms of one element moves easily. So a species' gain of Bader electrons overstates what the hole draws from the slab, most of all where its atom is bonded to the surface. A bond here is a distance within about 0.4 Å of the sum of two covalent radii.", "scale": "The calculation gives only differences, so each functional is made to match one measured line of each element, which no shift depends on: Ti 2p3/2 at 453.8 eV from the Fermi level in titanium (as given by the X-Ray Data Booklet); I 3d5/2 at 627.56 eV in HI gas (as given by Beach, 1985); Ru 3d5/2 at 280 eV from the Fermi level in ruthenium (as given by the X-Ray Data Booklet).", "known_errors": "Our lab check was on faces of metals, clean and with atoms or small molecules. r²SCAN missed 19 measured shifts of the substrate's own top atoms by 0.07 eV on average, or 20% of their mean size (RPBE by 0.06 eV and PBEsol by 0.06 eV), and by 0.1 at most, and had the right sign in 15 of the 15 of 0.2 eV or more. It missed 34 binding energies by 0.20 eV on average, or 0.05% (RPBE by 0.26 eV and PBEsol by 0.27 eV), and by 0.7 at most. In a change of those from one species or surface to another it missed by 0.29 eV, or 23% of the changes' mean size. That met our own marks. It had no case like this one, with such a species on this sort of substrate, so these values' errors may be larger. A transition metal's own line in a compound is less sure: r²SCAN missed 6 measured shifts of Ti, Cr, Fe and Co between gases by 0.45 eV on average, or 18% (HSE06 by 0.30 eV). The scale of Ti is set in a metallic crystal, and carries over to other materials less well. On such scales r²SCAN's binding energies of gases were off from measurements by -0.1 to +0.1 eV for Sn, -1.2 to -0.3 eV for Ti, -1.1 to -0.3 eV for Cr, +0.3 to +0.4 eV for Fe and +0.2 to +0.9 eV for Co (at most 0.3%), and no other element was tested. A distance between such a line and another element's has that error too, and shifts between like compounds should be surer. On the molecules by which we chose the PAW files, r²SCAN's shifts differed on average from those of all-electron PySCF, whose whole core relaxes, by 0.09 eV for Ti (3%; 3 molecules; 0.10 eV in the final-state part alone), 0.05 eV for I (1%; 3 molecules; 0.32 eV in the final-state part alone) and 0.34 eV for Ru (5%; 3 molecules; 0.07 eV in the final-state part alone). In tests on Al, Cu or Ru, a line moved by 0.02 eV on average and 0.07 at most with the holes twice as far apart, at the same coverage (6 holes, in PBEsol); by 0.01 eV on average and 0.02 at most with a finer k-mesh (6 holes, in PBEsol); by 0.04 eV on average and 0.14 at most with a cutoff of 600 eV and exact projectors (6 holes, in r²SCAN). At the top of a tall species the holes' distance moved one by 0.11 eV. No thicker slab of a metal was tested. No shift of a surface species from a free molecule was checked against measurements, and such a one also has the error of the face's vacuum level. The lines are for this coverage, and include the field of the species in the other cells. In three PBEsol tests outside metals, a quarter of the coverage moved a line by 0.14 to 0.37 eV, or 14 to 27% of the species' change to the vacuum level. A line also depends on its structure: bonds 0.02 Å shorter moved one molecule's Hf 4f by 0.22 eV.", "doubts_on_the_structure": ["It counts as whole, but has 1 I–Ti bond stretched by over 18%, and so has gone part of the way to a reaction."], "substrate": {"about": "Its own lines are of a hole in a supercell of 96 atoms of the bulk crystal, at the slab's calculated lattice. The scales' crystals have lattices of their own, so even a pure metal's line can differ a little from the one that sets its scale.", "binding_energy_eV": {"Ru 3d5/2": {"r²SCAN": 279.99, "RPBE": 280.0, "PBEsol": 279.99}}, "clean_face's_work_function_eV": {"r²SCAN": 5.05, "RPBE": 4.87, "PBEsol": 5.17}, "work_function_with_the_species_in_r²SCAN_eV": 4.23}, "lines": [{"line": "Ti 2p3/2", "atom": "Ti1", "which_is": "Ti in TiI4, bonded to 4 I, and to Ru of the surface", "atoms_like_it_with_itself": 1, "bond_lengths_ang": {"I": [2.8, 2.81, 2.9, 3.12], "surface Ru": [2.15]}, "height_over_the_clean_face's_outermost_heavy_atom_ang": 2.1, "doubt": "So cases with and without spin compare poorly.", "binding_energy_eV": {"RPBE": 454.26, "PBEsol": 454.25}, "shifts": [{"from": "free TiI4's Ti bonded to 4 I", "eV": {"RPBE": -3.65, "PBEsol": -3.39}, "initial-state_part_in_r²SCAN_eV": -1.12, "final-state_part_in_r²SCAN_eV": -2.67}], "in_r²SCAN": {"bader_charge_without_and_with_the_hole_e": [1.39, 1.04], "species'_gain_of_bader_electrons_with_the_hole": 1.21, "correction_for_the_hole's_images_already_included_eV": 0.0}}, {"line": "I 3d5/2", "atom": "I2", "which_is": "I in TiI4, bonded to Ti, and to 3 Ru of the surface", "atoms_like_it_with_itself": 2, "bond_lengths_ang": {"Ti": [3.12], "surface Ru": [2.76, 2.77, 2.89]}, "height_over_the_clean_face's_outermost_heavy_atom_ang": 2.3, "binding_energy_eV": {"r²SCAN": 620.1, "RPBE": 620.15, "PBEsol": 620.14}, "shifts": [{"from": "free TiI4's I bonded to Ti", "eV": {"r²SCAN": -1.0, "RPBE": -1.06, "PBEsol": -0.85}, "initial-state_part_in_r²SCAN_eV": 1.38, "final-state_part_in_r²SCAN_eV": -2.38}], "in_r²SCAN": {"bader_charge_without_and_with_the_hole_e": [-0.31, -0.01], "species'_gain_of_bader_electrons_with_the_hole": 0.78, "range_of_the_like_atoms'_initial-state_shifts_from_this_one_eV": [0.0, 0.13], "correction_for_the_hole's_images_already_included_eV": 0.0}}, {"line": "I 3d5/2", "atom": "I3", "which_is": "I in TiI4, bonded to Ti, and to Ru of the surface", "atoms_like_it_with_itself": 2, "bond_lengths_ang": {"Ti": [2.8], "surface Ru": [2.74]}, "height_over_the_clean_face's_outermost_heavy_atom_ang": 2.8, "binding_energy_eV": {"r²SCAN": 619.62, "RPBE": 619.68, "PBEsol": 619.66}, "shifts": [{"from": "free TiI4's I bonded to Ti", "eV": {"r²SCAN": -1.48, "RPBE": -1.53, "PBEsol": -1.33}, "initial-state_part_in_r²SCAN_eV": 0.63, "final-state_part_in_r²SCAN_eV": -2.11}], "in_r²SCAN": {"bader_charge_without_and_with_the_hole_e": [-0.44, -0.01], "species'_gain_of_bader_electrons_with_the_hole": 0.73, "correction_for_the_hole's_images_already_included_eV": -0.01}}, {"line": "Ru 3d5/2", "atom": "Ru4", "which_is": "surface Ru bonded to 9 Ru, and to I of the species", "atoms_like_it_with_itself": 8, "bond_lengths_ang": {"Ru": "2.57 to 2.75", "species I": [2.8]}, "height_over_the_clean_face's_outermost_heavy_atom_ang": 0.0, "binding_energy_eV": {"r²SCAN": 279.63, "RPBE": 279.66, "PBEsol": 279.68}, "shifts": [{"from": "the substrate's own line", "eV": {"r²SCAN": -0.36, "RPBE": -0.34, "PBEsol": -0.31}, "initial-state_part_in_r²SCAN_eV": -0.31, "final-state_part_in_r²SCAN_eV": -0.05}], "in_r²SCAN": {"bader_charge_without_and_with_the_hole_e": [-0.01, -0.28], "range_of_the_like_atoms'_initial-state_shifts_from_this_one_eV": [-0.02, 0.05], "correction_for_the_hole's_images_already_included_eV": 0.0}}, {"line": "Ru 3d5/2", "atom": "Ru5", "which_is": "surface Ru bonded to 9 Ru, and to Ti of the species", "atoms_like_it_with_itself": 1, "bond_lengths_ang": {"Ru": "2.60 to 2.74", "species Ti": [2.15]}, "height_over_the_clean_face's_outermost_heavy_atom_ang": 0.0, "binding_energy_eV": {"r²SCAN": 279.65, "RPBE": 279.66, "PBEsol": 279.64}, "shifts": [{"from": "the substrate's own line", "eV": {"r²SCAN": -0.34, "RPBE": -0.34, "PBEsol": -0.35}, "initial-state_part_in_r²SCAN_eV": -0.59, "final-state_part_in_r²SCAN_eV": 0.25}], "in_r²SCAN": {"bader_charge_without_and_with_the_hole_e": [-0.34, -0.59], "correction_for_the_hole's_images_already_included_eV": 0.0}}], "agreement_of_the_functionals": {"shifts_whose_sign_they_agree_on": 5, "shifts_whose_sign_they_disagree_on": 0, "their_mean_span": "0.17 eV, or 12% of the shifts' mean size"}, "clean_face's_top_atoms'_binding_energies_in_r²SCAN_eV": ["Ru bonded to 9 Ru, 0.0 Å deep: 279.65", "Ru bonded to 12 Ru, 2.0 Å deep: 280.16"], "structure": {"about": "In Å, with z along the outward normal. The atoms with lines are numbered, and the rest of the species and the slab's nearest atoms follow.", "cell_ang": [[10.788, 0.0, 0.0], [-5.394, 9.343, 0.0], [0.0, 0.0, 20.0]], "atoms": ["Ti1 0.00 0.00 0.00", "I2 0.00 3.11 0.20", "I3 -2.73 0.13 0.64", "Ru4 -1.36 -2.21 -2.13", "Ru5 0.01 0.16 -2.14", "I 0.01 -2.90 0.21", "I 2.73 0.14 0.63", "Ru -2.68 -1.41 -4.19", "Ru -1.34 -3.75 -4.19", "Ru -1.34 0.92 -4.23", "Ru 1.37 0.92 -4.23", "Ru 0.01 -1.41 -4.23", "Ru -2.68 -4.52 -2.17", "Ru -4.05 -2.20 -2.15", "Ru -1.34 2.50 -2.13", "Ru 1.37 2.50 -2.13", "Ru -2.71 0.14 -2.10", "Ru 0.01 -4.55 -2.13", "Ru 2.73 0.15 -2.11", "Ru 1.38 -2.21 -2.13", "Ru 0.01 4.83 -2.12"]}, "run_times": ["the ground state of a slab in VASP, in PBEsol and then RPBE and then r²SCAN (69 atoms): 1,426 s on 16 vCPUs (AMD EPYC).", "a core hole of a slab in VASP, in PBEsol and then RPBE and then r²SCAN, 5 runs (69 atoms): 1,181 to 2,463 s each on 16 vCPUs (AMD EPYC)."]}